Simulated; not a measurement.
{"formula": "Li3Ce2MnS6", "space_group": "C2/m", "property": "band gap", "method": {"name": "HSE06, without phonons or spin–orbit coupling", "program": "The DFT code, with its own PAW data", "known_error": "In our tests on 44 magnetic insulators of 3d metals, HSE06 missed the measured gap, mostly an edge of absorption, by 0.7 eV on average, and was usually too wide."}, "notes": ["HSE06 can hold up moments and open a false gap in a compound that is really a metal, as many with one d electron or a mixed valence are.", "The remaining notes are on the crystal's structure and ground state.", "r²SCAN leaves the 4f electron of trivalent Ce at the Fermi level, which can make an insulator a metal. A partly filled 4f shell has several states in r²SCAN, and a calculation can end in one that is up to 0.1 eV per atom above the lowest.", "Without a U, r²SCAN can turn an insulating sulfide or selenide with moments into a metal, as r²SCAN did GaV₄S₈ in our tests, though most such metals had no gap in HSE06 either.", "r²SCAN can give a metal moments that are too large, or that the real one lacks, and can choose the wrong order."], "caution": "The crystal's structure or ground state is in some doubt; see the notes after the results.", "values": {"band_gap_eV": 1.4, "gap_type": null, "least_direct_gap_eV": null}, "structure": {"cell": {"a": 6.769, "b": 11.734, "c": 6.546, "beta": 109.82}, "sites": [["Li", "2a", 0, 0, 0], ["Li", "4g", 0, 0.3434, 0], ["Ce", "4h", 0, 0.1676, 0.5], ["Mn", "2d", 0, 0.5, 0.5], ["S", "4i", 0.2605, 0, 0.7479], ["S", "8j", 0.2425, 0.3401, 0.7497]], "relaxed_in": "r²SCAN", "starting_structure": "a calculated one from the Alexandria database"}, "ground_state": {"method": "r²SCAN", "program": "dft", "energy_above_hull_meV_per_atom": 36, "band_gap_eV": 0.0, "magnetic_order": "ferromagnetic", "kind_of_order_is_decided_in_this_method": false}, "notes_on_the_results": {"notes": ["By itself the majority spin has a gap of 1.40 eV, and the minority spin one of 2.30.", "The band edges were sought over the whole zone, but the least direct gap wasn't.", "HSE06's state is the lowest that the DFT code found in a search among other orbitals, spin states and valences, in the ground state's cell and magnetic order.", "It lies 12 meV per atom below the state that HSE06 reaches without a search, which over the whole zone has no gap, or one under 0.05 eV.", "Atoms of Ce whose moments are alike in size in r²SCAN, at about 0.60 μB, have from 0.08 to 1.00 μB in it.", "Its electrons have less symmetry than the structure, which wasn't relaxed in that state.", "A distortion would probably widen the gap.", "The search can miss a lower state, and doesn't try orders of the charges or orbitals that need a larger cell.", "The gap is from a k-mesh of 64 points, and changes by under 1% on one of 216.", "The structure was relaxed as a metal's, since r²SCAN leaves it no gap.", "The remaining notes are on the crystal's structure and ground state.", "The magnetic order is undecided, since an order that lay near or below parallel spins in rougher runs has no final run on this structure.", "The ground state's Fermi level lies less than 0.1 eV above a gap of about 0.4 eV, with 1 electron between them for every 12 atoms, and less than 0.1 eV below a gap of about 0.6 eV, with 1 hole between them for every 12 atoms."]}, "run_times": {"this_property": ["HSE06 single point (12 atoms, 4×4×4 k-mesh, spin-polarised): 66 s on 16 vCPUs (Intel Xeon).", "HSE06 search for a lower state of the electrons (12 atoms, 4×4×4 k-mesh, spin-polarised): 4.8 min on 16 vCPUs (Intel Xeon).", "HSE06 single point with a search for the band edges (12 atoms, 4×4×4 k-mesh, spin-polarised): 27 s on 16 vCPUs (Intel Xeon).", "HSE06 single point with a search for the band edges, on a denser k-mesh (12 atoms, 6×6×6 k-mesh, spin-polarised): 75 s on 16 vCPUs (Intel Xeon).", "HSE06 single point, repeated for the band edges of the state without a search (12 atoms, 4×4×4 k-mesh, spin-polarised): 3.1 min on 16 vCPUs (Intel Xeon).", "HSE06 single point for the band edges of the state without a search (12 atoms, 4×4×4 k-mesh, spin-polarised): 62 s on 16 vCPUs (Intel Xeon).", "Together these used 3.1 vCPU-hours."]}}